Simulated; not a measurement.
{"formula": "Fe2CoGe", "space_group": "F-43m", "property": "lattice thermal conductivity", "of": {"temperature_K": 300}, "method": {"name": "the phonons' Boltzmann equation with three-phonon, four-phonon and isotope scattering but none by electrons or spins, and wave-like tunnelling between branches, on forces from r²SCAN", "program": "The DFT code, phono3py 4.13 and FourPhonon 1.3, with our own scripts for the force constants", "known_error": "In our test on six metals, against the lattice's part in published calculations that have the electrons' scattering, three came within 15% and three were about 2 to 4 times too high, and four carbides and nitrides that we checked for their high values were 4 to 9 times too high."}, "notes": ["The crystal is taken as perfectly ordered, and any mixing of its elements on one kind of site, as in a solid solution, would usually lower the conductivity, and greatly if their masses differ widely.", "The conductivity is a mean over directions, for the perfect lattice as it is at 0 K, whether or not that survives to this temperature.", "The force constants were fitted to the forces in 84 randomly displaced supercells, without the long-range forces of Born charges, which need a gap.", "The forces are those of the ferromagnetic state that was calculated, at 0 K. Heat that the spins carry is left out, and so is their scattering of phonons. That scattering would lower the lattice's part, above all where the spins are disordered.", "In r²SCAN the crystal has no gap, or one of under 0.1 eV. Heat that electrons carry, which is most of a good metal's, is left out, and so is their scattering of phonons. In our test, InAs, InSb and black phosphorus, whose calculated gaps are under 0.1 eV, came within 13% of their measured conductivities. Cu, TiC and θ-TaN came within 15% of the lattice's part in published calculations that have that scattering, but W was 4 times as high. Al was about 2 to 3.5 times as high as published even without it. TiN, HfN, TaC and NbC, which were checked for their high values, were 4 to 9 times as high as published lattice parts.", "The strongest bonds set the cubic forces' share, which says little of a loosely held atom.", "The carriers' medians are weighted by the heat that each mode carries, and that of the free path needn't be the product of the other two. These medians follow whichever modes still carry the heat, so more scattering can raise them.", "Branches are counted from the lowest at each wavevector.", "The phonons' mesh has 3,375 wavevectors, and a listed mode's share of the heat is that of all its equivalent wavevectors together. The modes nearest Γ also stand for the longer waves that the mesh misses, so their shares, and those of the lowest frequencies, depend on the mesh.", "Tunnelling between branches is in the conductivity, and is left out of the shares of the heat and of the medians. Tunnelling isn't calculated again for any figure in grains, with one isotope or without four-phonon scattering.", "The grains' walls are taken to scatter every phonon.", "The heat capacity and the diffusivity too are the vibrations' alone.", "The supercells' electrons are smeared by 0.2 eV, which weakens any anomaly that comes from the Fermi surface.", "Wavevectors q are in the reciprocal axes of the conventional cell.", "The remaining notes are on the crystal's structure and ground state.", "r²SCAN puts the magnetic metals Cr, Fe and Co too low in energy beside many of their compounds, so one that has been made can seem unstable, most of all where that element is among its competing phases.", "r²SCAN can give a metal moments that are too large, or that the real one lacks, and can choose the wrong order."], "structure": {"cell": {"a": 5.692}, "sites": [["Fe", "4a", 0, 0, 0], ["Fe", "4c", 0.25, 0.25, 0.25], ["Co", "4b", 0.5, 0.5, 0.5], ["Ge", "4d", 0.75, 0.75, 0.75]], "relaxed_in": "r²SCAN", "starting_structure": "a calculated one from the Materials Cloud three-dimensional crystals database, as copied in the data set Massive Atomic Diversity"}, "values": {"conductivity_W_per_m_K": 17, "isotopically_pure_conductivity_W_per_m_K": 17, "conductivity_in_100_nm_grains_W_per_m_K": 14, "lattice_thermal_diffusivity_mm2_per_s": 5.1, "isochoric_heat_capacity_MJ_per_m3_K": 3.29, "heat_carriers": {"median_free_path_nm": 15, "median_speed_km_per_s": 2.7, "median_lifetime_ps": 5.2, "percent_of_heat_capacity_that_carries_half_the_heat": 8.1}, "frequency_below_which_heat_is_carried_cm-1": {"50%": 142, "90%": 231}, "percent_of_heat_by_frequency_cm-1": {"0 to 25": 3, "25 to 50": 10, "50 to 75": 6, "75 to 100": 11, "100 to 125": 15, "125 to 150": 7, "150 to 175": 10, "175 to 200": 13, "200 to 225": 13, "225 to 250": 10, "over 250": 3}, "percent_of_heat_by_branch": {"1": 23, "2": 13, "3": 16, "4": 9, "5": 13, "6": 9, "7 to 12": 18}, "modes_that_carry_the_most_heat": [{"branch": 3, "at": "q = (1/15, 1/15, 1/15)", "equivalent_wavevectors": 8, "frequency_cm-1": 43, "speed_km_per_s": 6.3, "lifetime_ps": 25, "percent_of_heat": 2.4}, {"branch": 3, "at": "q = (2/15, 0, 0)", "equivalent_wavevectors": 6, "frequency_cm-1": 41, "speed_km_per_s": 5.1, "lifetime_ps": 48, "percent_of_heat": 2.1}, {"branch": 3, "at": "q = (1/5, 1/15, 1/15)", "equivalent_wavevectors": 24, "frequency_cm-1": 75, "speed_km_per_s": 5.9, "lifetime_ps": 7.8, "percent_of_heat": 1.4}, {"branch": 1, "at": "q = (1/5, 1/15, 1/15)", "equivalent_wavevectors": 24, "frequency_cm-1": 38, "speed_km_per_s": 3.7, "lifetime_ps": 18, "percent_of_heat": 1.2}, {"branch": 1, "at": "q = (1/15, 1/15, 1/15)", "equivalent_wavevectors": 8, "frequency_cm-1": 19, "speed_km_per_s": 2.8, "lifetime_ps": 61, "percent_of_heat": 1.1}, {"branch": 2, "at": "q = (1/15, 1/15, 1/15)", "equivalent_wavevectors": 8, "frequency_cm-1": 19, "speed_km_per_s": 2.8, "lifetime_ps": 61, "percent_of_heat": 1.1}, {"branch": 1, "at": "q = (4/15, 2/15, 0)", "equivalent_wavevectors": 24, "frequency_cm-1": 47, "speed_km_per_s": 4.0, "lifetime_ps": 14, "percent_of_heat": 1.0}, {"branch": 3, "at": "q = (2/15, 2/15, 0)", "equivalent_wavevectors": 12, "frequency_cm-1": 67, "speed_km_per_s": 5.9, "lifetime_ps": 9.8, "percent_of_heat": 1.0}], "heat_capacity_weighted_anharmonic_linewidth_percent_of_frequency": 0.84, "cubic_forces_at_classical_thermal_displacements_percent_of_harmonic": 16, "four_phonon_percent_of_heat_carrying_phonons_scattering": 9, "tunnelling_percent_of_conductivity": 2}, "ground_state": {"method": "r²SCAN", "program": "dft", "energy_above_hull_meV_per_atom": 47, "magnetic_order": "ferromagnetic"}, "notes_on_the_results": {"notes": ["The conductivity would be 11% higher without four-phonon scattering, and 8% lower in the relaxation-time approximation.", "Our own correction for the longest sound waves, which phono3py's mesh samples poorly, gives 4% of the conductivity.", "A separate calculation of its harmonic spectrum, by frozen waves, found no imaginary mode at its own wavevectors."]}, "run_times": {"this_property": ["Drawing of randomly displaced supercells: 1 s on 4 vCPUs (Intel Xeon).", "r²SCAN single point, 88 runs (spin-polarised): from 19 s (16 atoms, 100 k-points) to 3.8 min (32 atoms, 120 k-points) on 16 vCPUs, summing to 72 min.", "phono3py and FourPhonon, phonon Boltzmann transport with three-phonon scattering and randomly sampled four-phonon processes, after a fit of force constants to given forces (4 atoms, 3,375 three-phonon q-points): 2.0 min on 16 vCPUs (Intel Xeon).", "Together these used 20 vCPU-hours."]}}